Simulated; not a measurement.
{"formula": "Sr2InGaTe5", "space_group": "Cmc2_1", "property": "band gap under pressure", "method": {"name": "r²SCAN+rVV10, from cells of slightly less and more volume with the shape and atoms relaxed, at 0 K", "program": "dft", "known_error": "In our tests of r²SCAN on nine mostly stiff crystals without moments, the gap's dE/d ln V was on average 1.0 eV from the measured one and its dE/dP 7 meV per GPa, though a soft crystal's error per GPa can be many times that."}, "notes": ["The slopes leave out spin–orbit coupling, which can change them.", "The remaining notes are on the crystal's structure and ground state.", "Without spin–orbit coupling, a narrow gap in r²SCAN+rVV10 of a compound of Sb, Te, Hg or Tl can be too wide as well as too narrow.", "With spin–orbit coupling a gap in r²SCAN+rVV10 is usually too narrow, so it needn't be nearer the real one than the gap without."], "caution": "Some of these results are doubtful; see the notes after them.", "values": {"gap_slope_with_pressure_meV_per_GPa": -43.1, "gap_slope_with_log_volume_eV": 1.48, "least_direct_gap_slope_with_log_volume_eV": 0.66, "hydrostatic_bulk_modulus_GPa": 34.4}, "structure": {"cell": {"a": 4.295, "b": 20.667, "c": 13.252}, "sites": [["Sr", "4a", 0, 0.1128, 0], ["Sr", "4a", 0, 0.1174, 0.3803], ["In", "4a", 0, 0.2274, 0.6544], ["Ga", "4a", 0, 0.4349, 0.2303], ["Te", "4a", 0, 0.0425, 0.619], ["Te", "4a", 0, 0.2804, 1.0028], ["Te", "4a", 0, 0.3143, 0.3009], ["Te", "4a", 0, 0.3613, 0.6874], ["Te", "4a", 0, 0.4949, 0.4015]], "relaxed_in": "r²SCAN+rVV10", "starting_structure": "a calculated one from the Alexandria database"}, "ground_state": {"method": "r²SCAN+rVV10", "program": "dft", "energy_above_hull_meV_per_atom": 38, "band_gap_eV": 0.78, "band_gap_with_spin_orbit_eV": 0.57, "magnetic_order": "none"}, "notes_on_the_results": {"notes": ["With 2% less and more volume (steps of 0.02 in ln V), and the shape and atoms relaxed, the pressure changes by +0.71 and −0.66 GPa, which is a bulk modulus of 34.4 GPa. Each 1% of volume changes a by 0.19%, b by 0.51% and c by 0.30%.", "The r²SCAN+rVV10 gap changes by −31 meV when squeezed and by +28 meV when stretched, so dE/d ln V is 1.48 eV and dE/dP is −43.1 meV per GPa.", "The least direct gap changes by −13 meV when squeezed and by +13 meV when stretched, so its dE/d ln V is 0.66 eV and its dE/dP is −19.3 meV per GPa.", "Its elastic constants didn't settle whether the structure is mechanically stable, and these results are for it with its symmetry kept.", "A slope of under 1 eV in the volume is within the method's error, so even its sign is unsure."]}, "run_times": {"this_property": ["r²SCAN+rVV10 relaxation in a fixed cell, 8 runs (18 atoms, 81 k-points): from 29 s to 51 s (both of those: 4 steps) on 16 vCPUs, summing to 5.5 min.", "r²SCAN+rVV10 single point with band energies, 3 runs (18 atoms, bands at 22 k-points): from 20 s (40 k-points) to 33 s (81 k-points) on 16 vCPUs, summing to 85 s.", "Together these used 1.8 vCPU-hours."]}}